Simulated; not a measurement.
{"formula": "In3S4", "space_group": "Fd-3m", "property": "core-level shift in X-ray photoemission", "of": {"line": "In 3d", "reference": "indium, in space group 139"}, "method": {"name": "r²SCAN without spin–orbit coupling, with a core electron lifted to the Fermi level on one atom in a supercell of 56 atoms, and the valence electrons relaxed (ΔSCF). Our own script subtracts the reference crystal's result", "program": "VASP 6.6.1", "known_error": "In our tests on 43 lines of metals it missed the measured shifts by 0.3 eV on average, and Pd's and Pt's in intermetallics were about 0.6 too high."}, "notes": ["The sites of In are numbered as the structure lists them, and a value without a site is the mean over its atoms.", "A positive shift is a higher binding energy than the reference's. The initial-state part is from the level's depth in the ground state, and the screening part is positive where the hole is screened less well than in the reference. Satellites, vibrations and surfaces are left out.", "The level's depth is from the crystal's own cell, and the screening part from two runs of the supercell with the same settings, with the hole and without. There the hole's atom is a species of its own, and the others may have softer PAW files.", "The reference was calculated at its measured structure.", "The remaining notes are on the crystal's structure and ground state.", "A real form can lie above another if it is made at high pressure or temperature. DFT can also misrank two forms, as r²SCAN puts rutile above anatase, and hcp Co above bcc."], "caution": "The crystal's structure or ground state is in some doubt; see the notes after the results.", "values": {"binding_energy_from_the_fermi_level_eV": 444.59, "binding_energy_shift_eV": 0.69, "initial_state_part_eV": 0.96, "screening_part_eV": -0.28, "binding_energy_from_the_fermi_level_by_site_eV": {"In1": 444.62, "In2": 444.57}, "binding_energy_shift_by_site_eV": {"In1": 0.72, "In2": 0.67}, "initial_state_part_by_site_eV": {"In1": 0.99, "In2": 0.95}, "screening_part_by_site_eV": {"In1": -0.27, "In2": -0.28}, "counted_from": "the Fermi level", "reference_counted_from": "the Fermi level"}, "structure": {"origin_choice": 2, "cell": {"a": 11.052}, "sites": [["In", "8a", 0.125, 0.125, 0.125], ["In", "16d", 0.5, 0.5, 0.5], ["S", "32e", 0.2585, 0.2585, 0.2585]], "relaxed_in": "r²SCAN", "starting_structure": "a calculated one from the Materials Project"}, "ground_state": {"method": "r²SCAN", "program": "our DFT code", "energy_above_hull_meV_per_atom": 74, "magnetic_order": "none"}, "notes_on_the_results": {"notes": ["The remaining notes are on the crystal's structure and ground state.", "Another structure of this formula, one from Alexandria in space group R-3m, lies 17 meV per atom below the crystal."]}, "run_times": {"this_property": ["VASP, r²SCAN ground state with its core levels, 2 runs: 42 s (1 atom, 20×20×20 k-mesh) and 1.7 min (14 atoms, 7×7×7 k-mesh) on 16 vCPUs (AMD EPYC).", "VASP, r²SCAN ΔSCF core-level binding energy from a ground state and a core-hole run, 3 runs: from 3.2 min to 5.3 min (both of those: 56 atoms, 3×3×3 k-mesh) on 16 vCPUs (AMD EPYC), summing to 13 min.", "Together these used 4.2 vCPU-hours.", "Its runs, timed or not, include those on its reference."]}}